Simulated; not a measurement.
{"formula": "SrCa2BiN", "space_group": "P4/mmm", "property": "point defect", "of": {"defect": "C on N's site"}, "method": {"name": "HSE06 supercell at one k-point, with the atoms held where r²SCAN+rVV10 left them after a search in PBEsol, and corrected for its size", "program": "VASP 6.6.1, with our DFT code for the band gap and the permittivities, and pydefect 0.10.1 for the correction"}, "notes": ["Charges from +1 to −1 were calculated, in a supercell of 50 atoms whose images lie 11.1 Å apart. There, at one mean-value k-point, away from Γ, VASP relaxed nine defect structures with PBEsol, and then, with r²SCAN+rVV10, the best at each charge that the defect held. A relaxation stops, often at its first step in the second functional, once it is predicted to gain under 4 meV more in the first or 8 meV in the second, and that gain is counted. One that runs out of steps may have up to 50 meV left. The size correction (after Kumagai and Oba) uses a static permittivity of 24 to 31 by axis, from our DFT code's perturbation theory with r²SCAN. That functional gives this crystal a direct gap of only 0.51 eV, so the permittivity is a rough one, from a coarse k-mesh that avoids the points of high symmetry.", "The remaining notes are on the crystal's structure and ground state.", "The ground state's two gaps alone don't show whether spin–orbit coupling has inverted the bands.", "Without spin–orbit coupling, the gap in r²SCAN+rVV10 of a compound of Pb, Bi or Po can be far wider than the real one, as it is in PbTe and Bi₂Te₃.", "With spin–orbit coupling a gap in r²SCAN+rVV10 is usually too narrow, unless the bands are inverted, so it needn't be nearer the real one than the gap without."], "caution": "Some of these results are doubtful; see the notes after them.", "structure": {"cell": {"a": 4.905, "c": 5.155}, "sites": [["Sr", "1a", 0, 0, 0], ["Ca", "2e", 0, 0.5, 0.5], ["Bi", "1c", 0.5, 0.5, 0], ["N", "1b", 0, 0, 0.5]], "relaxed_in": "r²SCAN+rVV10", "starting_structure": "a calculated one from the Alexandria database"}, "values": {"host_band_gap_eV": 0.83, "stable_charges": [0], "further_charges_may_be_stable": true, "transition_levels": []}, "ground_state": {"method": "r²SCAN+rVV10", "program": "our DFT code", "energy_above_hull_meV_per_atom": 20, "magnetic_order": "none"}, "notes_on_the_results": {"notes": ["VASP then ran HSE06 on four of the defect's structures and on the perfect cell, with the atoms held. Those are the states that were stable in r²SCAN or might become so, and the hybrid hasn't tested any other charge. The valence-band top is the perfect cell's highest level, moved by r²SCAN's step from its k-point to the true top, and the gap of 0.8 eV is HSE06's by our DFT code. These values leave out spin–orbit coupling, which narrows the ground state's gap by 0.30 eV.", "The defect is neutral at every Fermi level, with no level found in the gap. No positive state was found to be stable in the gap (though the crossing (+1/0) lies only 0.08 eV inside the valence band). No negative state was found to be stable in the gap (though the crossing (0/−1) lies only 0.02 eV inside the conduction band).", "Counting from the valence-band top, the study from r²SCAN+rVV10's energies, in the same gap, has (0/−1) at 0.82 eV.", "At a charge of 0, with one unpaired electron and 68% of the atoms' spin on one C, it has 4 Ca at 2.53 Å and 2 Sr at 2.57 Å, where N had 4 Ca at 2.45 Å and 2 Sr at 2.58 Å.", "At a charge of +1 at least one starting structure didn't settle, or rearranged the whole cell, and is left out.", "In our runs such a defect very seldom keeps an odd electron at every Fermi level, so another stable charge and its level may well have been missed. Only the nearest neighbours are listed, so longer bonds may be left out."], "on_the_method": {"known_error": "Only two deep acceptors' levels were checked, which were 0.06 and 0.13 eV deeper than measured."}}, "run_times": {"this_property": ["Our DFT code, r²SCAN single point, 2 runs (5 atoms): 6 s (5×5×5 k-mesh) and 8 s (320 k-points) on 4 vCPUs (AMD EPYC).", "Our DFT code, r²SCAN single point with band energies, 2 runs (5 atoms, 192 k-points): 6 s (bands at 3 k-points) and 10 s (bands at 113 k-points) on 4 vCPUs (AMD EPYC).", "Our DFT code, HSE06 single point (5 atoms, 128 k-points): 16 s on 16 vCPUs (Intel Xeon).", "Our DFT code, r²SCAN single point with band energies (5 atoms, 216 k-points, bands at 4 k-points): 5 s on 4 vCPUs (Intel Xeon).", "Our DFT code, r²SCAN DFPT permittivity and Born charges with their ground state (5 atoms, 5×5×5 k-mesh): 3.0 min on 4 vCPUs (Intel Xeon).", "Our DFT code, r²SCAN DFPT Γ-point phonons with their ground state (5 atoms, 5×5×5 k-mesh): 9.0 min on 4 vCPUs (Intel Xeon).", "pydefect, finite-size charge corrections, 17 runs: 2 to 4 s each on 4 vCPUs, summing to 43 s.", "Its runs, timed or not, include those on the perfect crystal, and the semilocal search for the defect's structures."]}}